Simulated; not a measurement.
{"formula": "WOF4", "space_group": "I4", "property": "point defect", "of": {"defect": "V on W's site"}, "method": {"name": "r²SCAN+rVV10 supercell at one k-point, searched from several starting structures in PBEsol, relaxed in VASP, given its energies by single points in our DFT code, corrected for its size, and set against HSE06's band edges", "program": "VASP 6.6.1 for the supercells' structures, with our DFT code for their energies, our DFT code for the band edges and the permittivity, and pydefect 0.10.1 for the correction", "known_error": "Twenty-nine levels of Ti to Cu, nearly all in tetrahedral semiconductors, were 0.2 eV from measured ones on average, but both in gaps of over 3.5 eV were 0.8 too high; formation energies were 0.5 eV off for Schottky and Frenkel pairs, nearly all in halides, and a like calculation of neutral oxygen vacancies was 0.8 eV off. All those tests but the oxygen vacancies' had VASP's energies for the supercells, and not our DFT code's. The cells weren't relaxed again in our DFT code, which would usually change the energies only slightly. A capture's relaxation and emission peak are more sensitive to that."}, "notes": ["Charges from +1 to −1 were calculated, in a supercell of 60 atoms whose images lie 9.8 Å apart. There, at one mean-value k-point, away from Γ, VASP relaxed 14 defect structures with PBEsol, and then, with r²SCAN+rVV10, the best at each charge that the defect held. A relaxation stops, often at its first step in the second functional, once it is predicted to gain under 4 meV more in the first or 8 meV in the second, and that gain is counted. One that runs out of steps may have up to 50 meV left. The size correction (after Kumagai and Oba) uses a static permittivity of 4.0 to 5.6 by axis.", "Where V has a partly filled d or f shell, its levels are less sure, since r²SCAN misplaces such a shell.", "Only the nearest neighbours are listed, so longer bonds may be left out. In such a compound of W, HSE06's gap may be too wide as well as too narrow, and the levels' depths err with it. The edges' error also passes into the formation energies of charged states, and of those with a shallow or localised carrier.", "The remaining notes are on the crystal's structure and ground state.", "In a wide-gap oxide of Ti, V, Nb, Ta, Mo or W, the gap in r²SCAN+rVV10 is typically 0 to 15% below the measured edge of absorption, by our tests.", "With spin–orbit coupling a gap in r²SCAN+rVV10 is usually too narrow, so it needn't be nearer the real one than the gap without."], "structure": {"cell": {"a": 6.317, "c": 3.955}, "sites": [["W", "2a", 0, 0, 0], ["O", "2a", 0, 0, 0.4346], ["F", "8c", 0.0857, 0.2746, 0.9186]], "relaxed_in": "r²SCAN+rVV10", "starting_structure": "a calculated one from the Materials Project"}, "values": {"host_band_gap_eV": 6.28, "stable_charges": [1, 0, -1], "transition_levels": [{"charges": "+1/0", "above_valence_band_eV": 1.45, "below_conduction_band_eV": 4.83}, {"charges": "0/-1", "above_valence_band_eV": 2.48, "below_conduction_band_eV": 3.8}], "formation_energy_with_fermi_level_at_valence_band_top_eV": {"+1": null, "0": 2.6, "-1": 5.08}, "formation_energy_with_fermi_level_in_mid_gap_eV": 1.94, "growth_for_these_energies": {"favours_the_defect": "most", "chemical_potentials_from_elements_at_0_K_eV": {"V": -6.53, "W": -6.65}, "in_equilibrium_with": ["O₂ gas at 1000 K and 1 bar", "solid VF₄"]}, "unpaired_electrons": {"+1": null, "0": 1, "-1": 0}, "capture_of_a_carrier": {"charge_before": 0, "captures": "electron", "zero_phonon_line_eV": 3.8, "relaxation_energy_eV": null, "mean_phonon_energy_meV": null, "huang_rhys_factor": null, "classical_barrier_to_nonradiative_capture_eV": null, "emission_peak_if_radiative_eV": null, "emission_width_at_300_K_eV": null}}, "ground_state": {"method": "r²SCAN+rVV10", "program": "our DFT code", "energy_above_hull_meV_per_atom": 0, "magnetic_order": "none"}, "notes_on_the_results": {"notes": ["Aligned by the mean electrostatic potential, HSE06's valence-band top lies 0.89 eV below r²SCAN+rVV10's, and its conduction-band bottom 0.50 eV above r²SCAN+rVV10's, whose gap is 4.89 eV with the supercell's settings. These values leave out spin–orbit coupling, which narrows the ground state's gap by 0.13 eV. Unless it is said below, a deep level stays put while those edges move, so its depth changes by that edge's shift.", "The formation energies and levels are from single points in our DFT code with r²SCAN+rVV10, at the same k-point, on the structures that VASP relaxed: the perfect cell's and the defect's at charges of +1, 0 and −1. The elements' energies are our DFT code's too, as the chemical potentials are. The structures, the spins, the orbitals that decide which states count and the relaxation that follows a capture are VASP's. So are r²SCAN's own gap and band edges above, and the energy by which the perfect crystal traps a carrier, which therefore compares only roughly with the energies here.", "At a charge of −1, it has 1 O at 1.66 Å and 4 F at 1.78 Å, where W had 1 O at 1.72 Å and 4 F at 1.85 Å. At a charge of 0, with one unpaired electron and 69% of the atoms' spin on one O, it has 4 F at 1.76 Å and 2 O at 1.81 to 2.11 Å, where W had 2 O at 1.72 to 2.24 Å and 4 F at 1.85 Å. At a charge of +1, with two unpaired electrons and 85% of the atoms' spin on one O, it has 4 F at 1.76 Å and 2 O at 1.78 to 2.16 Å, where W had 1 O at 1.72 Å and 4 F at 1.85 Å, and lies 0.6 Å off the site.", "At a charge of 0 the defect can capture an electron from the conduction-band bottom, which frees 3.80 eV. The energy that the atoms then give to phonons is too sensitive to the small forces that were left on the initial structure, so it isn't given, and nor is what follows from it. Any error in HSE06's gap passes into these energies. Transitions within V's own d or f shells weren't calculated. The electron is taken from its band's edge, though by this method it first traps itself in this crystal, by 0.72 eV, which would lower the zero-phonon line by as much.", "F₂ and O₂ are taken as no richer than at 1000 K and 1 bar, and all else is at 0 K. With the Fermi level less than 1.20 eV below the conduction-band bottom its energy is below zero, so it would form until it had pushed the Fermi level back.", "With two or more holes, this defect may have a lower structure than the search found, since two O atoms can then bond, and not every pair was tried. So the values that this is likeliest to change aren't given, and the others are for the structures that were found."]}, "run_times": {"this_property": ["Our DFT code, r²SCAN single point, 2 runs (6 atoms): 5 s (108 k-points) and 9 s (500 k-points) on 4 vCPUs (AMD EPYC).", "Our DFT code, r²SCAN single point with band energies, 3 runs (6 atoms, 108 k-points): from 6 s (bands at 59 k-points) to 10 s (bands at 113 k-points) on 4 vCPUs (AMD EPYC), summing to 22 s.", "Our DFT code, HSE06 single point with band energies (6 atoms, 81 k-points, bands at 5 k-points): 18 s on 16 vCPUs (AMD EPYC).", "Our DFT code, r²SCAN single point with band energies (6 atoms, 360 k-points, bands at 4 k-points): 7 s on 4 vCPUs (AMD EPYC).", "Our DFT code, r²SCAN DFPT Γ-point phonons, permittivity and Born charges with their ground state (6 atoms, 108 k-points, further k-points of its own for the field's response): 46 s on 4 vCPUs (Intel Xeon Platinum 8223CL).", "pydefect, finite-size charge corrections, 14 runs: 2 to 4 s each on 4 vCPUs (Intel Xeon), summing to 37 s.", "Our DFT code, r²SCAN+rVV10 single point, 4 runs (60 atoms, 1 k-point): from 31 s to 91 s (spin-polarised, charged cell) on 4 vCPUs (Intel Xeon), summing to 4.2 min.", "Our DFT code, r²SCAN+rVV10 single point with band energies (6 atoms, 360 k-points, bands at 4 k-points): 12 s on 4 vCPUs (Intel Xeon).", "Its runs, timed or not, include those on the perfect crystal, and any on an element, but not those behind its hull of competing phases."]}}